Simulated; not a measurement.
{"material": "amorphous SiO₂/largely crystalline HfO₂ with an oxide layer of 75% Zr and 25% Sr", "family": "dipole layers between amorphous silica and largely crystalline hafnia", "design": {"dopant": "Sr", "codopant": "Zr", "share": 75}, "added_cations_1e14_per_cm2": {"Sr": 1.81, "Zr": 5.44}, "method": "Learned potentials made this structure. NEP89 quenched the two films, and PET-MAD relaxed them, and then, with every mass set to 25 u, melted the middle of the stack at 5000 K, held it at 3200 K for 4.5 ps, cooled it to 1400 K in 9 ps and then to 100 K, and relaxed it. r²SCAN at 500 eV (PAW, Γ point, dipole correction) then relaxed it for up to 12 steps, towards 0.12 eV/Å. Atoms tagged 0 stayed where the potentials put them, and those tagged 2 moved as one body. The undoped stacks' and crystalline oxides' values were calculated beforehand in the DFT code, with the same PAW files. A threshold shift is the vacuum step of a blank, which is the same stack with a layer of HfO₂, less this stack's.", "check_against_measurements": "This method missed its check: for six elements, differences between mean shifts were 0.32 V off, where 0.25 was allowed and predicting no change gives 0.44. That supports a large change's direction, and not its size. The other quantities are unchecked. Measured with Sr alone, in other stacks: the most negative of five caps of unknown dose (Kirsch et al., Applied Physics Letters, 2008), whose shifts were 0.25 to 0.6 V in size (Sivasubramani et al., VLSI Symposium 2007). No measured shift was compared for Zr.", "limits": "There is no silicon channel, gate metal or fixed charge, and the layer was put at the interface by hand. The potentials have no explicit long-range electrostatics. PET-MAD's energies favour large dipoles more than r²SCAN's do, so it probably exaggerates differences between layers. The slab's free faces can set its gap. The melt's height is fixed by an assumed volume for each oxide, which the added thickness mostly repeats.", "note": "This is one small glass. Its step scatters from glass to glass by 0.6 to 1.2 V, depending on the layer, so only the mean of many is a prediction. A state's shares are as the DFT code divides it among the atoms, and another division would give other shares.", "zero_of_the_shifts": "The blank only adds HfO₂ to HfO₂, which should shift nothing, yet its vacuum step lies 0.26 ± 0.05 V from that of the stack with no layer, for an unknown cause. So the zero of these shifts is unsure by about that much, and those from the blank were mostly more negative than the measured ones.", "threshold_shift_of_all_cells_V": {"mean": -0.429, "standard_error": 0.064, "cells": 127, "mean_from_the_stack_with_no_layer": -0.161}, "r2SCAN": {"vacuum_step_hafnia_less_silica_eV": 0.68, "slab_gap_eV": 3.345, "highest_filled_state_shares": {"O": 0.95, "Si": 0.0, "Hf": 0.04, "Zr": 0.0, "Sr": 0.0}, "lowest_empty_state_shares": {"O": 0.66, "Si": 0.33, "Hf": 0.0, "Zr": 0.01, "Sr": 0.01}, "threshold_shift_V": -1.564, "largest_force_left_eV_per_angstrom": 0.087, "dopants": {"Sr": {"effective_coordination_number": 5.48, "oxygen_bond_angstrom": 2.507, "share_of_its_oxygens_on_Si": 0.45, "share_of_its_oxygens_on_Hf": 0.45}, "Zr": {"effective_coordination_number": 5.11, "oxygen_bond_angstrom": 2.061, "share_of_its_oxygens_on_Si": 0.08, "share_of_its_oxygens_on_Hf": 0.88}}, "Si_O_Si_bridges": 44, "oxygens_on_one_Si": 7, "O_O_bonds": 0}, "structure_from_the_learned_potentials": {"cell_angstrom": [10.5, 10.5, 29.0], "elements": "O Si O O O O Si O O O Si O O Si O O Si Si Si O O Si O O O Si Si O Si O O O Si O O Si Si O O Si O Si O Si O O O O Si Si O O Si O O Si O O Si O O O O O O O Si O O O Si O O O Hf O O O O O Hf O O Hf O O Hf O O O Hf O O O Hf O O O Hf O Hf O O O O O O O O O O O Hf O O Hf Hf Hf O O Hf O O Hf Hf Hf Hf Hf Hf Hf O O O Hf Hf Hf O O O O O O Hf O O Zr O O O Zr O O O Sr O Sr O Zr O O Zr Zr O O Zr O", "tags": "0100100010110011011101001011001101001001100010000001001000010111011011111122122211121122122121122121112221121222221121222221212221111111211112121111111111111111111111", "positions_angstrom": [[7.891, 5.193, 6.275], [9.412, 1.754, 10.28], [6.822, 0.282, 8.005], [1.609, 0.13, 7.955], [10.114, 1.463, 8.856], [0.536, 1.276, 5.834], [8.693, 3.921, 6.939], [8.406, 7.182, 7.976], [0.262, 8.708, 12.256], [0.491, 7.145, 7.868], [9.018, 4.664, 10.033], [7.855, 1.711, 9.815], [2.058, 3.404, 5.325], [9.74, 7.282, 8.915], [9.863, 6.068, 10.027], [3.53, 3.77, 16.476], [4.563, 2.6, 8.213], [0.291, 9.508, 10.905], [6.172, 4.248, 13.354], [7.555, 5.105, 10.507], [5.439, 8.671, 7.708], [5.85, 8.204, 11.518], [3.94, 5.146, 5.186], [1.858, 6.798, 5.595], [2.687, 5.916, 10.028], [4.308, 0.776, 5.885], [5.982, 5.198, 10.711], [1.716, 1.802, 10.235], [6.03, 9.64, 8.858], [7.02, 7.79, 5.802], [9.266, 3.452, 16.832], [3.606, 0.861, 11.649], [7.302, 1.797, 8.271], [10.003, 8.708, 9.687], [4.41, 7.724, 5.44], [0.564, 7.515, 6.272], [7.118, 7.037, 14.046], [9.622, 7.086, 5.644], [4.414, 2.258, 5.136], [3.072, 2.284, 11.015], [4.324, 8.845, 11.684], [1.221, 1.483, 8.757], [6.127, 2.892, 8.311], [3.434, 6.524, 5.922], [5.616, 4.059, 11.794], [3.928, 3.719, 7.259], [5.436, 10.142, 5.527], [4.317, 1.161, 7.476], [8.194, 6.815, 6.396], [3.628, 3.622, 5.67], [8.135, 2.38, 6.987], [6.024, 3.558, 16.562], [0.884, 2.815, 6.254], [3.536, 6.479, 7.532], [6.632, 8.899, 10.212], [1.424, 10.497, 6.333], [8.848, 4.271, 8.5], [2.868, 0.084, 5.597], [5.616, 8.594, 6.091], [9.622, 3.324, 10.791], [0.703, 9.109, 6.015], [5.5, 6.672, 11.177], [2.796, 3.314, 12.178], [4.589, 10.194, 9.521], [10.112, 3.799, 6.166], [3.971, 2.715, 9.714], [3.734, 5.759, 8.929], [1.507, 2.741, 7.77], [5.186, 5.167, 9.253], [6.646, 8.223, 12.921], [3.574, 9.994, 10.767], [1.987, 9.566, 10.536], [6.163, 6.804, 15.346], [6.642, 6.209, 20.293], [10.078, 0.675, 22.334], [8.331, 10.059, 22.048], [4.596, 1.202, 18.251], [6.579, 9.737, 23.859], [8.33, 7.335, 21.855], [8.326, 2.085, 21.848], [2.775, 10.249, 18.498], [1.148, 3.203, 14.976], [1.08, 0.504, 15.025], [4.828, 8.589, 23.436], [1.326, 1.167, 17.927], [3.215, 3.375, 19.574], [1.327, 8.591, 23.44], [1.327, 4.812, 22.05], [0.327, 8.457, 15.908], [4.828, 10.06, 22.045], [8.327, 3.336, 23.434], [7.83, 9.226, 16.093], [8.328, 4.81, 22.048], [3.217, 6.287, 16.426], [8.278, 2.178, 19.745], [3.079, 2.044, 23.804], [3.082, 7.295, 23.812], [8.607, 7.4, 14.473], [6.578, 5.924, 22.339], [7.05, 3.094, 14.012], [0.332, 2.076, 16.279], [8.814, 8.831, 18.406], [4.826, 4.812, 22.049], [6.575, 7.296, 23.807], [6.577, 2.044, 23.802], [2.842, 0.848, 20.199], [4.854, 5.672, 18.231], [4.824, 7.336, 21.852], [3.099, 6.1, 20.175], [4.826, 2.085, 21.848], [10.074, 2.043, 23.807], [1.327, 10.06, 22.047], [3.077, 0.675, 22.333], [1.324, 7.338, 21.858], [9.853, 3.544, 19.631], [5.072, 5.359, 16.223], [8.329, 8.588, 23.438], [5.04, 2.34, 19.826], [3.076, 9.737, 23.86], [1.324, 2.088, 21.85], [4.826, 3.336, 23.434], [10.08, 9.735, 23.863], [10.075, 7.293, 23.816], [1.145, 2.267, 19.653], [10.077, 5.926, 22.342], [4.936, 7.132, 19.657], [1.326, 3.338, 23.436], [6.58, 0.673, 22.332], [3.076, 5.926, 22.341], [8.197, 7.364, 19.655], [6.653, 3.373, 19.557], [1.202, 3.625, 17.905], [3.514, 8.532, 19.318], [1.608, 6.88, 15.457], [2.868, 4.838, 18.237], [4.63, 1.927, 16.375], [6.577, 4.484, 23.862], [6.347, 8.448, 18.954], [3.687, 1.745, 14.571], [10.05, 6.504, 20.131], [8.429, 6.249, 17.975], [10.077, 4.484, 23.864], [2.797, 3.742, 14.164], [3.076, 4.484, 23.864], [1.137, 9.141, 18.829], [2.778, 10.294, 14.714], [9.222, 1.371, 15.272], [6.329, 0.926, 16.102], [1.994, 5.604, 13.936], [7.705, 2.448, 15.897], [10.092, 1.055, 20.244], [9.969, 0.478, 11.178], [2.527, 8.349, 14.248], [2.165, 7.11, 12.092], [4.809, 4.561, 14.224], [9.539, 9.796, 14.12], [10.407, 5.944, 16.195], [7.204, 10.003, 17.734], [7.049, 5.622, 13.235], [3.496, 10.328, 16.52], [9.143, 7.669, 16.509], [10.05, 4.94, 18.051], [1.315, 6.152, 18.285], [6.588, 0.876, 20.242], [1.489, 7.509, 19.749], [8.156, 1.266, 17.955]]}, "structure_after_r2SCAN": {"cell_angstrom": [10.5, 10.5, 29.0], "elements": "O Si O O O O Si O O O Si O O Si O O Si Si Si O O Si O O O Si Si O Si O O O Si O O Si Si O O Si O Si O Si O O O O Si Si O O Si O O Si O O Si O O O O O O O Si O O O Si O O O Hf O O O O O Hf O O Hf O O Hf O O O Hf O O O Hf O O O Hf O Hf O O O O O O O O O O O Hf O O Hf Hf Hf O O Hf O O Hf Hf Hf Hf Hf Hf Hf O O O Hf Hf Hf O O O O O O Hf O O Zr O O O Zr O O O Sr O Sr O Zr O O Zr Zr O O Zr O", "tags": "0100100010110011011101001011001101001001100010000001001000010111011011111122122211121122122121122121112221121222221121222221212221111111211112121111111111111111111111", "positions_angstrom": [[7.891, 5.193, 6.275], [9.412, 1.767, 10.276], [6.822, 0.282, 8.005], [1.609, 0.13, 7.955], [10.113, 1.476, 8.846], [0.536, 1.276, 5.834], [8.693, 3.921, 6.939], [8.406, 7.182, 7.976], [0.232, 8.685, 12.208], [0.491, 7.145, 7.868], [9.009, 4.678, 10.033], [7.856, 1.717, 9.807], [2.058, 3.404, 5.325], [9.74, 7.282, 8.915], [9.872, 6.07, 10.014], [3.48, 3.89, 16.337], [4.563, 2.6, 8.213], [0.273, 9.503, 10.878], [6.136, 4.298, 13.295], [7.544, 5.156, 10.447], [5.439, 8.671, 7.708], [5.806, 8.2, 11.473], [3.94, 5.146, 5.186], [1.858, 6.798, 5.595], [2.641, 5.878, 10.003], [4.308, 0.776, 5.885], [5.971, 5.209, 10.672], [1.702, 1.817, 10.231], [6.03, 9.64, 8.858], [7.02, 7.79, 5.802], [9.204, 3.564, 16.71], [3.583, 0.869, 11.628], [7.302, 1.797, 8.271], [9.978, 8.727, 9.647], [4.41, 7.724, 5.44], [0.564, 7.515, 6.272], [7.117, 7.067, 13.962], [9.622, 7.086, 5.644], [4.414, 2.258, 5.136], [3.06, 2.305, 11.016], [4.285, 8.838, 11.618], [1.221, 1.483, 8.757], [6.127, 2.892, 8.311], [3.434, 6.524, 5.922], [5.612, 4.055, 11.728], [3.928, 3.719, 7.259], [5.436, 10.142, 5.527], [4.317, 1.161, 7.476], [8.194, 6.815, 6.396], [3.628, 3.622, 5.67], [8.135, 2.38, 6.987], [5.97, 3.647, 16.469], [0.884, 2.815, 6.254], [3.536, 6.479, 7.532], [6.625, 8.891, 10.19], [1.424, 10.497, 6.333], [8.848, 4.271, 8.5], [2.868, 0.084, 5.597], [5.616, 8.594, 6.091], [9.604, 3.336, 10.787], [0.703, 9.109, 6.015], [5.45, 6.679, 11.108], [2.79, 3.373, 12.133], [4.587, 10.208, 9.504], [10.112, 3.799, 6.166], [3.959, 2.698, 9.698], [3.714, 5.746, 8.928], [1.507, 2.741, 7.77], [5.169, 5.153, 9.216], [6.579, 8.248, 12.872], [3.551, 10.011, 10.738], [1.965, 9.588, 10.5], [6.202, 6.843, 15.283], [6.542, 6.427, 20.171], [9.98, 0.921, 22.209], [8.233, 10.305, 21.922], [4.481, 1.397, 18.172], [6.481, 9.983, 23.734], [8.231, 7.581, 21.73], [8.228, 2.331, 21.722], [2.674, 10.437, 18.416], [1.079, 3.276, 14.854], [1.024, 0.584, 14.954], [4.73, 8.835, 23.311], [1.248, 1.354, 17.81], [3.158, 3.589, 19.464], [1.229, 8.837, 23.314], [1.229, 5.058, 21.924], [0.251, 8.56, 15.849], [4.729, 10.306, 21.919], [8.229, 3.582, 23.308], [7.768, 9.32, 15.922], [8.23, 5.056, 21.922], [3.191, 6.386, 16.319], [8.199, 2.352, 19.618], [2.981, 2.29, 23.678], [2.984, 7.541, 23.687], [8.608, 7.468, 14.326], [6.48, 6.17, 22.213], [6.989, 3.122, 13.931], [0.25, 2.174, 16.167], [8.737, 8.957, 18.256], [4.727, 5.058, 21.923], [6.476, 7.542, 23.682], [6.479, 2.29, 23.676], [2.714, 1.058, 20.083], [4.803, 5.824, 18.135], [4.726, 7.582, 21.727], [2.988, 6.296, 20.018], [4.727, 2.332, 21.722], [9.976, 2.289, 23.681], [1.229, 10.307, 21.922], [2.979, 0.921, 22.207], [1.226, 7.584, 21.732], [9.761, 3.725, 19.483], [5.047, 5.451, 16.16], [8.231, 8.834, 23.313], [4.982, 2.571, 19.71], [2.978, 9.983, 23.734], [1.226, 2.334, 21.724], [4.728, 3.582, 23.308], [9.981, 9.981, 23.738], [9.977, 7.539, 23.69], [1.069, 2.463, 19.545], [9.979, 6.172, 22.216], [4.844, 7.333, 19.532], [1.228, 3.584, 23.31], [6.481, 0.919, 22.206], [2.978, 6.172, 22.215], [8.115, 7.521, 19.526], [6.597, 3.578, 19.395], [1.159, 3.828, 17.801], [3.4, 8.718, 19.198], [1.529, 6.977, 15.433], [2.786, 5.053, 18.143], [4.558, 2.028, 16.298], [6.479, 4.73, 23.736], [6.241, 8.621, 18.772], [3.624, 1.838, 14.486], [9.966, 6.683, 20.0], [8.344, 6.374, 17.862], [9.979, 4.73, 23.738], [2.758, 3.839, 14.147], [2.978, 4.73, 23.738], [1.02, 9.354, 18.726], [2.73, 10.388, 14.646], [9.153, 1.471, 15.144], [6.243, 1.008, 16.026], [1.946, 5.69, 13.918], [7.644, 2.523, 15.84], [10.007, 1.261, 20.114], [9.959, 0.479, 11.157], [2.456, 8.442, 14.19], [2.173, 7.126, 12.088], [4.78, 4.678, 14.126], [9.511, 9.886, 14.036], [10.296, 6.031, 16.036], [7.145, 10.118, 17.573], [7.036, 5.659, 13.138], [3.433, 10.449, 16.451], [9.054, 7.766, 16.389], [9.98, 5.083, 17.91], [1.23, 6.398, 18.075], [6.5, 1.101, 20.112], [1.377, 7.713, 19.611], [8.089, 1.402, 17.823]]}, "run_times": ["melt and quench of 2 cells with the learned potential PET-MAD, 64 runs (166 atoms): 2,000 to 5,212 s each on 4 vCPUs (AMD EPYC, Intel Xeon).", "r²SCAN relaxation, 128 runs (166 atoms): 101 to 847 s each on 16 vCPUs (AMD EPYC, Intel Xeon).", "HSE06 single point, 4 runs (166 atoms): 490 to 643 s each on 16 vCPUs (AMD EPYC)."]}